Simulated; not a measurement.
{"formula": "BaSrPd", "space_group": "P3m1", "property": "optical response and colour of a metal", "method": {"name": "r²SCAN+rVV10", "program": "dft", "known_error": "In our tests on 21 metals, its reflectance near 633 nm missed the measured one by 4 percentage points in the median, but by 19 to 28 in copper, TiN and AuAl₂, and in an earlier test by 38 in VN."}, "notes": ["The spectrum is that of independent particles, without local fields or spin–orbit coupling. The free electrons' damping isn't calculated, but taken as 0.1 eV. The transitions between bands are smeared by 0.1 eV, and their lifetimes, which would smooth peaks and dips, are left out.", "A reflectance is a flat surface's at normal incidence, and the colour is that of its mirror reflection in daylight. They and ε are means over polarisations. The film is free-standing and has that mean ε, and the sunlight is AM1.5G. The sphere is far smaller than the wavelength, and a value for a range is a mean over photon energy.", "Local fields would change ε most for light polarised perpendicular to its layers.", "The lowest plasmon is taken as the first energy at which ε₁ rises through zero with an ε₂ under 2, or under 5 if that zero is sharp. The strongest peak of energy loss can lie far higher."], "structure": {"cell": {"a": 4.452, "c": 7.33}, "sites": [["Ba", "1a", 0, 0, 0], ["Sr", "1b", "1/3", "2/3", 0.463], ["Pd", "1c", "2/3", "1/3", 0.2378]], "relaxed_in": "r²SCAN+rVV10", "starting_structure": "a calculated one from the Alexandria database"}, "values": {"unscreened_plasma_energy_of_free_electrons_eV": 2.11, "polarisation_of_plasmon_and_onset": "none, as they are those of the mean ε", "lowest_plasmon_eV": 5.88, "interband_onset_eV": null, "reflectance_percent": {"450 nm": 43, "550 nm": 45, "633 nm": 45, "650 nm": 46}, "permittivity_at_633_nm": {"ε1": -1.8, "ε2": 8.7}, "interband_ε2": {"0.5 eV": 49, "0.75 eV": 30, "1 eV": 22, "1.25 eV": 16, "1.5 eV": 15, "2 eV": 8.8, "3 eV": 4.6, "5 eV": 3.3}, "plasmonic_quality_−ε1/ε2_at_633_nm": 0.21, "colour_CIELAB": {"L*": 73, "a*": 0, "b*": 3, "C*": 3}, "sunlight_absorbed_by_an_opaque_piece_percent": 49, "daylight_through_a_10_nm_film_percent": 46, "width_of_hyperbolic_range_eV": 0.0, "absorption_of_a_small_sphere_in_water_um2_per_um3": {"400 to 700 nm": 36, "700 to 1350 nm": 9.6}, "mean_interband_ε2_from_800_to_2500_nm": 24}, "ground_state": {"method": "r²SCAN+rVV10", "program": "dft", "energy_above_hull_meV_per_atom": 39, "magnetic_order": "none"}, "notes_on_the_results": {"notes": ["The free electrons' plasma energy is 2.11 eV (2.1 across c and 2.2 along c). The mean ε₁ first rises through zero at 0.27 eV, but with an ε₂ of 68 that is too damped to count as a plasmon. The lowest zero that is sharp, or has little loss, is the plasmon at 5.88 eV. By axis, the lowest plasmons are: 5.94 eV (a zero at 0.28 eV is too damped) across c and 5.75 eV (a zero at 0.26 eV is too damped) along c.", "The mean ε₂ of the transitions between bands is already over 1 at 0.3 eV, the lowest energy that is looked at, so no onset is given. A clear window, in which it stays under 1 just above the plasmon, is looked for only where the plasmon lies under 5 eV.", "At 633 nm, depending on the polarisation, it reflects 46% across c and 42% along c, a contrast of 5 points by the unrounded values.", "The absorption of a small sphere of it in water has no strong, clear peak between 0.5 and 5 eV, but rises to 100 μm² per μm³ by 5 eV. The sphere's plasmon needs ε₁ near −3.5 and a small ε₂.", "From 2.94 eV to 3.32 eV, ε₁ is negative for one polarisation and positive for another, and that is the widest of several such stretches. But to count as hyperbolic it has to be larger in size than ε₂ in both, and no such range is 0.05 eV wide. Within that stretch it comes nearest at 3.07 eV, where ε is −1.3 + 4.9i across c and 1.1 + 4.5i along c."]}, "run_times": {"this_property": ["r²SCAN+rVV10 single point with independent-particle optics (3 atoms, 576 k-points, 69 bands, k·p interpolation between the k-points): 43 s on 4 vCPUs (AMD EPYC)."]}}